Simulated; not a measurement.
{"material": "amorphous Al₀.₆La₀.₄O₁.₅ on monolayer MoS₂", "family": "amorphous insulators on monolayer channels", "design": {"channel": "MoS2", "host": "Al", "guest": "La", "share": 0.4, "nitrogen": 0}, "what": "one periodic stack of amorphous Al₀.₆La₀.₄O₁.₅ and monolayer MoS₂, with two interfaces", "formula": "Al29La19Mo12H8O76S24", "method": "A stack is periodic, with one perfect trigonal prismatic sheet of 12 formula units between the two faces of a film of the insulator. The film was melted and quenched alone by the learned potential PET-MAD, with every mass set to 25 u, and four hydrogens on each face, which extra anions balance (two H₂O in an oxide). Restraints kept it within 21 Å, the anions apart, and each hydrogen on an anion near its face. That potential, with D3's dispersion, laid the sheet on the film and set the stack's height. Then r²SCAN+rVV10 relaxed its atoms for up to about eight steps at Γ, and r²SCAN at one other k-point lined up the sheet and the film's middle by the potentials at their atoms. The insulator's edges are medians over 6 cells of the glass alone, which PET-MAD quenched and r²SCAN relaxed. They are from PBE0 with 1/ε∞ of exact exchange, in one snapshot of PET-MAD's zero-point and 300 K vibrations. The sheet is cut from the 2H crystal, as r²SCAN+rVV10 relaxes that. Its edges are the free sheet's in HSE06, each moved as spin–orbit coupling moves r²SCAN's. The code is our DFT code, but for the crystal, the spin–orbit shifts and the glass's ε∞, which are VASP's.", "check_against_measurements": {"summary": "This method failed its check, against 20 barriers for holes by photoemission on MoS₂ and WS₂ of one or more layers. A change of insulator was 1.31 eV off (root mean square), where 0.5 was allowed and predicting no change gives 1.28. The values were 1.0 eV off, and the worst, one each of TiO₂ and ZnO, 2.5 eV. Three changes of channel on silica were 0.95 eV off, against 0.57. Six conduction edges by internal photoemission were from 0.4 eV too low to 1.4 eV too high. These figures are from before hydrogen was tethered to the anions in the melt. The channel's gap, which the barrier for electrons subtracts, is unchecked, as are the density, the permittivity and the bonds.", "properties": {}}, "caveats": ["The barriers rest on the dipoles of the film's faces, which the potential and the assumed amount of hydrogen set, and the standard errors leave that out. The potential feels no long-range field, and nothing keeps a film unpolarised. So a stack's barriers are for the film's middle, between faces whose own can differ by 2 eV. An insulator that is grown on a sheet may meet it quite differently, and its screening of the sheet's gap isn't included.", "A stack has a gap if r²SCAN gives it over 0.3 eV at its one k-point. The others are averaged in, and the mean is unsound if they are the majority.", "By our own rule, a cell is partly crystallised if its cations' strongest Bragg peak is over half a perfect crystal's. Glassy ones have 0.15 to 0.4 of it, and some lie between.", "The hybrid's gaps of these glasses can miss those of real films by about 2 eV either way. Silica's is 9.9 eV against a measured 8.9 (Afanas'ev and Stesmans, 2000).", "The quick quench leaves defects in some films, such as molecules of water, or silicon with under four anions."], "against_photoemission": "This very pair wasn't compared. In the check's Al₂O₃ on monolayer MoS₂, the insulator's conduction edge over the channel's valence edge is 0.31 eV above one group's measured value, and the barrier for holes is 0.61 eV below one group's measured value. In the check's Al₂O₃ on multilayer MoS₂, the barrier for holes is within 0.1 eV of the median of 2 series of measurements (whose values span 0.0 eV). In the check's Al₀.₇₁Hf₀.₂₉O₁.₆₅ on multilayer MoS₂, the barrier for holes is 0.25 eV below one group's measured value. This design may miss by another amount.", "this_stack": {"electron_barrier_ev": 3.321, "hole_barrier_ev": 0.915, "r2scan_gap_at_one_k_point_ev": 1.3}, "mean_of_all_stacks": {"electron_barrier_ev": 3.231, "hole_barrier_ev": 1.006, "percent_with_a_gap": 100.0}, "partly_crystallised": false, "strongest_bragg_peak_of_the_cations": 0.259, "closest_pair_across_without_hydrogen": {"atoms": "S–O", "angstrom": 2.85}, "hydrogens_on_no_anion": 0, "oxygens_with_two_or_more_hydrogens": 1, "quench_ps": 14.4, "structure_from_learned_potential": {"lattice_angstrom": [[11.0, 0.0, 0.0], [-5.5, 9.526, 0.0], [0.0, 0.0, 25.2]], "sites_fractional": [["Mo", 0.1738, 0.6601, 0.0712], ["S", 0.8424, 0.3293, 0.009], ["S", 0.8416, 0.3279, 0.1318], ["Mo", 0.34, 0.9935, 0.0708], ["S", 0.0081, 0.6616, 0.0098], ["S", 0.0081, 0.66, 0.1336], ["Mo", 0.1735, 0.1604, 0.0714], ["S", 0.843, 0.8282, 0.0111], ["S", 0.841, 0.8278, 0.1338], ["Mo", 0.3396, 0.4935, 0.0716], ["S", 0.0072, 0.1603, 0.0094], ["S", 0.0072, 0.162, 0.1329], ["Mo", 0.5063, 0.8274, 0.0711], ["S", 0.1749, 0.4948, 0.0092], ["S", 0.1736, 0.494, 0.133], ["Mo", 0.5066, 0.3269, 0.071], ["S", 0.1722, 0.9929, 0.0098], ["S", 0.1742, 0.9946, 0.1335], ["Mo", 0.674, 0.6606, 0.0722], ["S", 0.3401, 0.3274, 0.0097], ["S", 0.3409, 0.3272, 0.1324], ["Mo", 0.8405, 0.9945, 0.0717], ["S", 0.5067, 0.6604, 0.0108], ["S", 0.5068, 0.6616, 0.1332], ["Mo", 0.674, 0.1607, 0.0701], ["S", 0.34, 0.8266, 0.0092], ["S", 0.3404, 0.8272, 0.1328], ["Mo", 0.8427, 0.4955, 0.0713], ["S", 0.5065, 0.1609, 0.0087], ["S", 0.5092, 0.1612, 0.1314], ["Mo", 0.0084, 0.8264, 0.0722], ["S", 0.6746, 0.4935, 0.0106], ["S", 0.6743, 0.4933, 0.1331], ["Mo", 0.009, 0.3282, 0.0708], ["S", 0.6738, 0.9926, 0.0089], ["S", 0.6721, 0.9941, 0.132], ["Al", 0.4183, 0.7198, 0.2943], ["La", 0.3004, 0.7657, 0.6815], ["La", 0.4618, 0.2209, 0.5894], ["Al", 0.113, 0.5166, 0.6103], ["O", 0.8668, 0.6592, 0.8801], ["Al", 0.144, 0.5757, 0.7746], ["O", 0.2052, 0.7089, 0.4469], ["O", 0.567, 0.3443, 0.7649], ["O", 0.8619, 0.8172, 0.4529], ["O", 0.8846, 0.2122, 0.4059], ["La", 0.3219, 0.3986, 0.6855], ["O", 0.5469, 0.1184, 0.3359], ["O", 0.1125, 0.5273, 0.5414], ["Al", 0.0718, 0.7067, 0.3221], ["La", 0.7947, 0.7413, 0.3011], ["La", 0.516, 0.6567, 0.5669], ["O", 0.092, 0.5036, 0.7096], ["O", 0.7705, 0.2462, 0.8374], ["O", 0.5764, 0.6111, 0.7607], ["O", 0.7223, 0.5139, 0.4519], ["O", 0.1404, 0.3041, 0.3429], ["O", 0.7511, 0.0582, 0.3186], ["O", 0.7507, 0.9176, 0.7475], ["O", 0.5488, 0.438, 0.5361], ["O", 0.8579, 0.6541, 0.5438], ["O", 0.9474, 0.244, 0.532], ["O", 0.2947, 0.4305, 0.5267], ["O", 0.342, 0.1653, 0.3699], ["Al", 0.3974, 0.3706, 0.4934], ["La", 0.791, 0.0515, 0.4775], ["O", 0.3655, 0.9728, 0.5793], ["O", 0.2125, 0.8766, 0.3224], ["Al", 0.6191, 0.3598, 0.6983], ["La", 0.6763, 0.662, 0.9091], ["Al", 0.923, 0.3786, 0.6941], ["O", 0.7717, 0.3464, 0.3576], ["La", 0.8287, 0.5203, 0.8194], ["O", 0.4231, 0.4323, 0.4293], ["La", 0.3673, 0.6258, 0.4336], ["O", 0.0283, 0.4414, 0.8158], ["O", 0.0881, 0.1158, 0.7199], ["Al", 0.9994, 0.8559, 0.4034], ["O", 0.072, 0.9405, 0.5306], ["O", 0.9866, 0.3217, 0.2596], ["O", 0.4408, 0.8032, 0.522], ["O", 0.5873, 0.7412, 0.28], ["O", 0.5913, 0.474, 0.8548], ["O", 0.3137, 0.3175, 0.7833], ["Al", 0.503, 0.9415, 0.5669], ["Al", 0.0748, 0.8465, 0.7651], ["O", 0.282, 0.5478, 0.6319], ["Al", 0.8952, 0.8231, 0.5229], ["O", 0.7264, 0.7433, 0.6597], ["O", 0.7322, 0.3927, 0.5899], ["O", 0.6591, 0.6374, 0.3719], ["La", 0.9417, 0.4825, 0.4226], ["O", 0.7285, 0.8667, 0.8621], ["O", 0.79, 0.8745, 0.5597], ["O", 0.0654, 0.5402, 0.3286], ["O", 0.9988, 0.8965, 0.6367], ["Al", 0.8457, 0.9047, 0.6264], ["O", 0.5894, 0.6915, 0.4812], ["Al", 0.5013, 0.4459, 0.7963], ["O", 0.8918, 0.7553, 0.7496], ["O", 0.1991, 0.9318, 0.7096], ["Al", 0.5279, 0.0776, 0.2687], ["Al", 0.1632, 0.0675, 0.4806], ["La", 0.5544, 0.3717, 0.3723], ["O", 0.1012, 0.7083, 0.7823], ["O", 0.6469, 0.471, 0.2821], ["O", 0.1029, 0.6714, 0.623], ["La", 0.4116, 0.0902, 0.7694], ["La", 0.8375, 0.4298, 0.2669], ["O", 0.1609, 0.9406, 0.437], ["La", 0.3673, 0.9492, 0.3927], ["La", 0.8731, 0.6295, 0.6373], ["O", 0.4882, 0.8987, 0.261], ["O", 0.8072, 0.3685, 0.5011], ["O", 0.4808, 0.9411, 0.7356], ["O", 0.0659, 0.1388, 0.4521], ["O", 0.9432, 0.3618, 0.6254], ["O", 0.9882, 0.1502, 0.8039], ["O", 0.5424, 0.1836, 0.6804], ["La", 0.1809, 0.7798, 0.5254], ["O", 0.2718, 0.1883, 0.6428], ["O", 0.6672, 0.1077, 0.5688], ["O", 0.8049, 0.4407, 0.7045], ["O", 0.9642, 0.6915, 0.3785], ["O", 0.3296, 0.1901, 0.5042], ["Al", 0.149, 0.1568, 0.7881], ["Al", 0.1293, 0.4307, 0.3024], ["O", 0.2919, 0.5513, 0.2748], ["La", 0.5279, 0.815, 0.8069], ["Al", 0.1422, 0.0297, 0.6695], ["O", 0.4017, 0.7556, 0.3601], ["O", 0.4927, 0.0102, 0.8423], ["O", 0.8658, 0.0517, 0.6592], ["Al", 0.9096, 0.0766, 0.7294], ["O", 0.457, 0.6527, 0.8769], ["O", 0.6997, 0.1822, 0.2403], ["O", 0.5359, 0.4318, 0.6607], ["Al", 0.6942, 0.6555, 0.4389], ["Al", 0.6587, 0.9191, 0.2695], ["O", 0.5139, 0.8522, 0.6255], ["O", 0.1269, 0.416, 0.4428], ["O", 0.1622, 0.0083, 0.8036], ["Al", 0.7329, 0.7498, 0.7309], ["Al", 0.7137, 0.1549, 0.3694], ["O", 0.8144, 0.9936, 0.2325], ["Al", 0.0634, 0.2575, 0.4054], ["Al", 0.1165, 0.3832, 0.512], ["Al", 0.9193, 0.2645, 0.8058], ["O", 0.3582, 0.3588, 0.2612], ["Al", 0.8446, 0.1541, 0.2587], ["Al", 0.7287, 0.4721, 0.5215], ["O", 0.8714, 0.2248, 0.7342], ["O", 0.3937, 0.1097, 0.2459], ["O", 0.3229, 0.6512, 0.7618], ["Al", 0.8231, 0.2948, 0.5625], ["La", 0.1967, 0.0995, 0.3078], ["O", 0.9514, 0.67, 0.2695], ["O", 0.6207, 0.0501, 0.4272], ["O", 0.9787, 0.9384, 0.3478], ["La", 0.6562, 0.0543, 0.6721], ["H", 0.3646, 0.3468, 0.2235], ["H", 0.5577, 0.4449, 0.2651], ["H", 0.3405, 0.4414, 0.2647], ["H", 0.3613, 0.0782, 0.2104], ["H", 0.4706, 0.0131, 0.8791], ["H", 0.8208, 0.9343, 0.8495], ["H", 0.3668, 0.5854, 0.891], ["H", 0.681, 0.1613, 0.8435]]}, "structure_after_r2scan": {"lattice_angstrom": [[11.0, 0.0, 0.0], [-5.5, 9.526, 0.0], [0.0, 0.0, 25.2]], "sites_fractional": [["Mo", 0.1843, 0.6702, 0.0707], ["S", 0.8527, 0.3383, 0.0081], ["S", 0.8513, 0.3371, 0.1321], ["Mo", 0.3512, 0.004, 0.0705], ["S", 0.0186, 0.6708, 0.0084], ["S", 0.0184, 0.6699, 0.133], ["Mo", 0.1832, 0.1694, 0.0707], ["S", 0.8513, 0.8373, 0.0096], ["S", 0.8513, 0.8379, 0.1334], ["Mo", 0.3501, 0.5031, 0.0714], ["S", 0.017, 0.1698, 0.0087], ["S", 0.0167, 0.17, 0.1328], ["Mo", 0.5176, 0.8383, 0.0709], ["S", 0.1851, 0.5038, 0.0087], ["S", 0.1834, 0.5033, 0.1332], ["Mo", 0.5172, 0.336, 0.0706], ["S", 0.1835, 0.003, 0.0088], ["S", 0.1839, 0.003, 0.1327], ["Mo", 0.6844, 0.6705, 0.0719], ["S", 0.3501, 0.3368, 0.0089], ["S", 0.3505, 0.3355, 0.1324], ["Mo", 0.8499, 0.0038, 0.0709], ["S", 0.5164, 0.6701, 0.0105], ["S", 0.5171, 0.6712, 0.1336], ["Mo", 0.6843, 0.1708, 0.0696], ["S", 0.351, 0.8372, 0.0086], ["S", 0.3505, 0.8375, 0.1328], ["Mo", 0.8528, 0.5046, 0.0705], ["S", 0.5169, 0.1703, 0.0079], ["S", 0.5194, 0.1705, 0.1318], ["Mo", 0.0175, 0.8359, 0.071], ["S", 0.6847, 0.5031, 0.0097], ["S", 0.6849, 0.5026, 0.1331], ["Mo", 0.0184, 0.3373, 0.0705], ["S", 0.6838, 0.0032, 0.008], ["S", 0.6834, 0.0053, 0.132], ["Al", 0.4169, 0.7157, 0.2932], ["La", 0.2979, 0.7597, 0.6828], ["La", 0.4632, 0.2179, 0.5895], ["Al", 0.111, 0.5156, 0.6086], ["O", 0.8598, 0.6529, 0.8806], ["Al", 0.1394, 0.5738, 0.7772], ["O", 0.204, 0.7104, 0.4464], ["O", 0.5713, 0.3464, 0.7666], ["O", 0.861, 0.8154, 0.4532], ["O", 0.8814, 0.2086, 0.405], ["La", 0.308, 0.3831, 0.683], ["O", 0.5461, 0.1165, 0.3345], ["O", 0.1085, 0.5255, 0.5399], ["Al", 0.0708, 0.7055, 0.3208], ["La", 0.7927, 0.7369, 0.3026], ["La", 0.5155, 0.6566, 0.5685], ["O", 0.0908, 0.5052, 0.7117], ["O", 0.7644, 0.2402, 0.8361], ["O", 0.5789, 0.6139, 0.7641], ["O", 0.7211, 0.5141, 0.4525], ["O", 0.1363, 0.3015, 0.3419], ["O", 0.75, 0.0585, 0.3162], ["O", 0.7498, 0.9172, 0.7479], ["O", 0.5475, 0.4388, 0.5369], ["O", 0.8585, 0.6534, 0.544], ["O", 0.9443, 0.2421, 0.5323], ["O", 0.2911, 0.4282, 0.5269], ["O", 0.3421, 0.164, 0.3703], ["Al", 0.3957, 0.3701, 0.4944], ["La", 0.7877, 0.0484, 0.4775], ["O", 0.3624, 0.9703, 0.5796], ["O", 0.2112, 0.8756, 0.3203], ["Al", 0.6171, 0.3589, 0.6994], ["La", 0.6721, 0.6609, 0.9064], ["Al", 0.9234, 0.3796, 0.6946], ["O", 0.7691, 0.344, 0.3585], ["La", 0.8251, 0.5128, 0.819], ["O", 0.4207, 0.4315, 0.4302], ["La", 0.3663, 0.6269, 0.4351], ["O", 0.022, 0.4369, 0.8174], ["O", 0.0868, 0.1095, 0.7197], ["Al", 0.9969, 0.8533, 0.4035], ["O", 0.0718, 0.9411, 0.53], ["O", 0.9854, 0.3203, 0.2573], ["O", 0.4385, 0.8017, 0.5224], ["O", 0.5866, 0.739, 0.2781], ["O", 0.5775, 0.4669, 0.8571], ["O", 0.3126, 0.3129, 0.7819], ["Al", 0.4998, 0.939, 0.5676], ["Al", 0.0705, 0.8419, 0.7663], ["O", 0.2776, 0.5441, 0.6317], ["Al", 0.8952, 0.8227, 0.5233], ["O", 0.7226, 0.7416, 0.6597], ["O", 0.7297, 0.3915, 0.5902], ["O", 0.6559, 0.6382, 0.373], ["La", 0.9398, 0.4815, 0.4238], ["O", 0.7301, 0.8727, 0.8646], ["O", 0.7886, 0.8724, 0.5597], ["O", 0.0631, 0.5381, 0.3271], ["O", 0.995, 0.8909, 0.6363], ["Al", 0.8435, 0.9024, 0.6266], ["O", 0.5885, 0.6922, 0.482], ["Al", 0.4985, 0.4439, 0.796], ["O", 0.8892, 0.7528, 0.7489], ["O", 0.1949, 0.9231, 0.7104], ["Al", 0.5249, 0.0746, 0.2677], ["Al", 0.1627, 0.0678, 0.4801], ["La", 0.5526, 0.3714, 0.3743], ["O", 0.0892, 0.7007, 0.7858], ["O", 0.644, 0.4686, 0.2825], ["O", 0.1025, 0.6703, 0.6228], ["La", 0.4097, 0.0893, 0.7692], ["La", 0.8341, 0.4275, 0.2701], ["O", 0.1595, 0.9408, 0.4358], ["La", 0.3655, 0.9455, 0.3922], ["La", 0.8722, 0.6281, 0.638], ["O", 0.4868, 0.8956, 0.2592], ["O", 0.8026, 0.3656, 0.501], ["O", 0.4799, 0.9407, 0.7361], ["O", 0.0648, 0.1386, 0.4517], ["O", 0.9421, 0.3631, 0.6257], ["O", 0.9875, 0.1486, 0.8035], ["O", 0.5407, 0.1826, 0.6817], ["La", 0.1801, 0.7809, 0.5262], ["O", 0.2679, 0.1781, 0.6417], ["O", 0.6622, 0.1069, 0.5699], ["O", 0.8032, 0.4395, 0.7052], ["O", 0.9608, 0.6899, 0.3766], ["O", 0.3298, 0.1896, 0.5039], ["Al", 0.1472, 0.1527, 0.788], ["Al", 0.127, 0.4284, 0.3012], ["O", 0.2898, 0.5475, 0.2726], ["La", 0.5276, 0.8174, 0.8074], ["Al", 0.1395, 0.0209, 0.6694], ["O", 0.3996, 0.7516, 0.3587], ["O", 0.4902, 0.0106, 0.843], ["O", 0.8662, 0.0507, 0.6592], ["Al", 0.909, 0.0748, 0.7292], ["O", 0.4532, 0.6588, 0.8803], ["O", 0.6955, 0.1815, 0.2377], ["O", 0.529, 0.4278, 0.663], ["Al", 0.6922, 0.6555, 0.4398], ["Al", 0.6577, 0.9168, 0.2681], ["O", 0.5113, 0.8502, 0.6261], ["O", 0.1241, 0.4143, 0.4425], ["O", 0.1606, 0.0049, 0.8039], ["Al", 0.7309, 0.749, 0.7312], ["Al", 0.7116, 0.152, 0.369], ["O", 0.8107, 0.9944, 0.2291], ["Al", 0.0606, 0.256, 0.405], ["Al", 0.1132, 0.3803, 0.5118], ["Al", 0.9156, 0.2603, 0.8058], ["O", 0.3581, 0.3548, 0.2625], ["Al", 0.8409, 0.1541, 0.2564], ["Al", 0.7271, 0.4717, 0.5223], ["O", 0.8724, 0.2246, 0.7338], ["O", 0.3839, 0.0941, 0.2419], ["O", 0.319, 0.654, 0.7662], ["Al", 0.8205, 0.2938, 0.5627], ["La", 0.1936, 0.0982, 0.3095], ["O", 0.951, 0.6685, 0.2677], ["O", 0.6167, 0.0467, 0.4263], ["O", 0.9754, 0.9361, 0.3479], ["La", 0.6555, 0.0531, 0.6723], ["H", 0.3674, 0.3398, 0.2252], ["H", 0.5532, 0.4458, 0.2679], ["H", 0.3392, 0.437, 0.2643], ["H", 0.3193, 0.0072, 0.2243], ["H", 0.4634, 0.0103, 0.8794], ["H", 0.8204, 0.9377, 0.8496], ["H", 0.3602, 0.5794, 0.8839], ["H", 0.6739, 0.1565, 0.8428]]}, "definitions": "The barrier for holes is the channel's valence edge less the insulator's, and that for electrons is the insulator's conduction edge less the channel's. By our own rule, the glass's valence edge passes over one filled level for every 20 anions, which in oxides usually puts it 0.2 to 0.7 eV under the highest, and with nitrogen can put it further. Its conduction edge passes over up to as many empty levels that are spread over fewer than ten atoms.", "run_times": ["r²SCAN and HSE06 on the channel in our DFT code, 2 runs (3 to 12 atoms): 8 to 30 s each on 16 vCPUs (AMD EPYC, Intel Xeon).", "melt, quench and vibrations of the glass with PET-MAD, 6 runs (105 atoms): 1,071 to 1,302 s each on 4 vCPUs (Intel Xeon).", "r²SCAN relaxation of the glass in our DFT code, 6 runs (105 atoms): 210 to 512 s each on 16 vCPUs (AMD EPYC, Intel Xeon).", "levels of the glass in our DFT code, once with HSE06 and twice with dielectric-dependent PBE0, 6 runs (105 atoms): 208 to 375 s each on 16 vCPUs (AMD EPYC).", "melt and quench of the film with PET-MAD, 16 runs (132 atoms): 715 to 2,757 s each on 4 vCPUs (AMD EPYC, Intel Xeon).", "relaxation of the sheet on the film with PET-MAD and D3, 16 runs (168 atoms): 293 to 1,116 s each on 4 vCPUs (AMD EPYC, Intel Xeon).", "r²SCAN+rVV10 relaxation of the stack in our DFT code, 16 runs (168 atoms): 71 to 252 s each on 16 vCPUs (AMD EPYC, Intel Xeon)."]}